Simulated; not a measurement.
{"formula": "Ga2Se2S", "space_group": "Cc", "property": "relaxed structure and formation energy", "method": {"name": "r²SCAN", "program": "dft", "known_error": "On compounds other than oxides and halides in our tests, it missed measured formation enthalpies by 0.06 eV per atom and volumes by 1.6% on average. Its competing phases and elements may have used any of our builds. Put on one zero, their energies agreed within 0.13 meV per atom in nine of ten, but about one magnetic run in fifty ended in another state."}, "notes": ["A learned potential took the relaxation's first steps, and DFT finished it. No distortion of lower symmetry was looked for, except any that an order of spins or orbitals brings, so the crystal may be unstable against one.", "The hull is built from a list of measured and predicted phases of these elements, in the same method. Most of those were relaxed by a learned potential and then loosely by DFT, which in a few left the potential's cell as it was.", "A label such as Ga1 counts that element's sites, in the structure's order.", "The formation energy is relative to α-Ga, trigonal Se and orthorhombic S₈.", "The gap in r²SCAN is typically 20 to 30% too narrow, by our tests."], "values": {"formation_energy_eV_per_atom": -0.726, "energy_above_hull_meV_per_atom": 15, "cohesive_energy_eV_per_atom": 3.46, "band_gap_eV": 1.5, "gap_is_direct": true, "least_direct_gap_eV": 1.5, "density_g_per_cm3": 4.56, "volume_Å3_per_atom": 23.98, "magnetic_order": "none", "dimensions_of_bonding": 3, "is_polar": true, "nearest_neighbours_Å": {"Ga–Se": 2.33, "Ga–S": 2.34}, "neighbours": {"Ga1": "3 Se (1 at 2.34, 1 at 2.43 and 1 at 2.45 Å) and 1 S at 2.35 Å [GaSe₃S tetrahedron, angles 101 to 117°]", "Ga2": "2 Se at 2.33 and 2.45 Å and 2 S at 2.34 and 2.36 Å [GaSe₂S₂ tetrahedron, angles 105 to 114°]", "Se1": "2 Ga at 2.33 and 2.34 Å (105° apart)", "Se2": "3 Ga (1 at 2.43 and 2 at 2.45 Å)", "S": "3 Ga (1 at 2.34, 1 at 2.35 and 1 at 2.36 Å)"}, "shortest_distances_of_other_pairs_Å": {"Ga–Ga": 3.7}, "lowest_mixture_of_other_formulas": [{"formula": "Ga2Se3", "space_group": "Cc", "share_of_atoms": 0.5, "formation_energy_eV_per_atom": -0.704, "structure_is_from": "the Materials Project"}, {"formula": "Ga2SeS2", "space_group": "I4_1md", "share_of_atoms": 0.5, "formation_energy_eV_per_atom": -0.778, "structure_is_by_analogy": true}], "energy_above_that_mixture_meV_per_atom": 15}, "structure": {"cell": {"a": 11.644, "b": 6.607, "c": 7.24, "beta": 120.56}, "sites": [["Ga", "4a", 0, 0.0718, 0], ["Ga", "4a", 0.1558, 0.4101, 0.482], ["Se", "4a", 0.2063, 0.0881, 0.6332], ["Se", "4a", 0.3614, 0.3937, 0.1094], ["S", "4a", 0.0328, 0.4127, 0.107]], "relaxed_in": "r²SCAN", "before_relaxation": {"source": "a calculated one from the Open Quantum Materials Database", "space_group": "Cc", "cell": {"a": 11.71, "b": 6.649, "c": 7.284, "beta": 120.51}, "sites": [["Ga", "4a", 0, 0.0732, 0], ["Ga", "4a", 0.1558, 0.4097, 0.4837], ["Se", "4a", 0.2082, 0.0856, 0.6345], ["Se", "4a", 0.3605, 0.3893, 0.107], ["S", "4a", 0.0303, 0.4151, 0.1071]]}}, "notes_on_the_results": {"notes": ["Through its 3 Se and 1 S, Ga1 shares corners with 7 Ga (Ga–Se/S–Ga 100 to 112°). Through its 2 Se and 2 S, Ga2 shares corners with 7 Ga (Ga–Se/S–Ga 105 to 112°).", "Another structure of this formula, one from OQMD in space group Cc too but with its atoms arranged differently, lies 11 meV per atom below the crystal. That structure has a formation energy of −0.737 eV per atom and 24.4 Å³ per atom, and is listed with 10 atoms in its primitive cell. On its own mesh of k-points, that structure's gap is 2.0 eV in r²SCAN.", "No moments survive from a start with parallel spins.", "The band gap is direct, at Γ."]}, "run_times": {"relaxation_and_ground_state": ["The learned potential PET-MAD, first guess at the structure, which DFT may not use (10 atoms): 17 s on 4 vCPUs (AMD EPYC).", "r²SCAN single point, 2 runs (10 atoms): 26 s (48 k-points, spin-polarised) and 33 s (180 k-points) on 4 vCPUs (AMD EPYC).", "r²SCAN relaxation (10 atoms, 48 k-points, 6 steps): 32 s on 4 vCPUs (AMD EPYC).", "r²SCAN single point with band energies (10 atoms, 48 k-points, bands at 90 k-points): 14 s on 16 vCPUs (AMD EPYC).", "r²SCAN single point with band energies, 3 runs (10 atoms, 48 k-points): from 15 s to 22 s (both of those: bands at 17 k-points) on 4 vCPUs (AMD EPYC), summing to 55 s.", "Together these used 15 vCPU-minutes."]}}